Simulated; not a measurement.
{"formula": "FeCO3", "space_group": "R-3c", "property": "the elastic constants, and the bulk, shear and Young's moduli", "method": {"name": "small strains, starting from the crystal as relaxed in vdW-DF3-opt2", "program": "VASP 6.6.1", "run_in": "vdW-DF3-opt2", "as_run": ["VASP strained the relaxed crystal, in vdW-DF3-opt2."], "in_general": "The cell is strained slightly along each independent direction, its atoms are relaxed, and the elastic constants are read from the stresses, in the ground state's own method and magnetic order. The moduli are Hill's means for a dense polycrystal at 0 K. They say how a perfect crystal gives at first, and nothing of when it yields or breaks. Our DFT code, VASP or ABINIT gives the forces and stresses, and our own scripts fit the constants to them. Outside our DFT code they also relax the atoms, and they correct VASP's stress for its cutoff."}, "notes": ["VASP strained the relaxed crystal, in vdW-DF3-opt2."], "values": {"bulk_modulus_in_GPa": null, "shear_modulus_in_GPa": null, "Young's_modulus_in_GPa": null}, "structure": {"cell": {"a": 4.682, "c": 15.065}, "sites": [["Fe", "6b", 0, 0, 0], ["C", "6a", 0, 0, 0.25], ["O", "18e", 0.2767, 0, 0.25]], "relaxed_in": "vdW-DF3-opt2", "starting_structure": "a measured one from the Crystallography Open Database"}, "notes_on_the_results": {"notes": ["Stiffness: no result. A strained cell's calculation didn't finish."]}, "run_times": {"this_calculation": ["The learned potential PET-OMat, finite-difference Hessian to precondition DFT's relaxation, 6 runs (20 atoms): 8 to 9 s each on 4 vCPUs (Intel Xeon), summing to 50 s.", "VASP, vdW-DF3-opt2 relaxation in a fixed cell for the elastic constants, 3 runs (20 atoms, 960 k-points, spin-polarised, 3 steps): 2.0 to 3.2 h each on 32 vCPUs, summing to 7.8 h.", "VASP, vdW-DF3-opt2 relaxation in a fixed cell for the elastic constants, unfinished (20 atoms, 960 k-points, spin-polarised): 5.0 h on 32 vCPUs (AMD EPYC).", "Together these used 408 vCPU-hours."]}}